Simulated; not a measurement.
{"formula": "SrPd3Cu2", "space_group": "P6/mmm", "property": "orbital make-up of the electronic states", "method": {"name": "r²SCAN, with Löwdin's projections of the states", "program": "our DFT code", "known_error": "In our tests on 61 crystals, our DFT code and VASP agreed within 0.05 eV on a centre and 1 point on a share nine times in ten, but another choice of orbitals often changes a share by 10 to 60% of itself, and typically moves a centre by 0.1 eV, or by 0.3 for an early metal's d and 0.7 for a metal's p."}, "notes": ["Our DFT code projects the states on free atoms' orbitals, made orthogonal by Löwdin's method, and our own script averages over energy, so counts and shares are approximate.", "A shell's centre is the mean energy of the middle 80% of its filled states, over all its element's atoms, and its marks are the means around their 10% and 90% points. Its count includes its share of the bonds, so a formally empty shell has one too.", "Energies are from the Fermi level, and states are counted down to −12 eV. A shell may have gaps between its marks, so its centre is a mean and needn't be a level. Weight in a distant band can pull a mark far out, and the centre too.", "Densities of states are of both spins, and are converged to about 5%, except beside narrow peaks and in dips. Those at the Fermi level are averaged over about 0.1 eV, so beside a steep edge they take in its tail.", "The rest of the states lies in shells that aren't named, such as most elements' outer s, or in no orbital, as between the atoms. Most metals' empty p shells aren't projected on, so their neighbours' counts and shares take in part of that weight.", "The empty d shell of Sr is projected on for the shares, and not for the counts.", "The d shell of Sr is wide enough to take in part of the neighbours' states, so its weight at the Fermi level can be too high."], "structure": {"cell": {"a": 5.452, "c": 4.063}, "sites": [["Sr", "1a", 0, 0, 0], ["Pd", "3g", 0.5, 0, 0.5], ["Cu", "2c", "1/3", "2/3", 0]], "relaxed_in": "r²SCAN", "starting_structure": "a calculated one from the Open Quantum Materials Database"}, "values": {"filled_shells": {"Pd 4d": {"electrons_per_atom": 9.5, "centre_eV": -2.55, "lower_mark_eV": -4.2, "upper_mark_eV": -0.9}, "Cu 3d": {"electrons_per_atom": 9.8, "centre_eV": -2.24, "lower_mark_eV": -3.6, "upper_mark_eV": -1.1}}, "states_at_the_fermi_level_per_eV_per_atom": 0.36, "mean_states_per_eV_per_atom_in_ranges_from_the_fermi_level": {"−1.5 to 0 eV": 1.4, "−0.3 to 0 eV": 0.57, "0 to 0.3 eV": 0.31, "0 to 1.5 eV": 0.28}, "shares_at_the_fermi_level_percent": {"Pd 4d": 50, "Cu 3d": 10, "Sr 4d": 6, "the rest": 34}, "states_at_the_fermi_level_per_eV_per_atom_of_its_element": {"Sr 4d": 0.13, "Pd 4d": 0.36, "Cu 3d": 0.11}}, "ground_state": {"method": "r²SCAN", "program": "our DFT code", "energy_above_hull_meV_per_atom": 2, "magnetic_order": "none"}, "notes_on_the_results": {"notes": ["Within 1.5 eV of the Fermi level the density of states, per eV and atom and averaged over about 0.1 eV, is highest (3.80) at the lower end of that range. Within 1.5 eV of the Fermi level it is lowest (0.22) at +0.40 eV."]}, "run_times": {"this_property": ["Our DFT code, r²SCAN single point with density of states, 2 runs (6 atoms, 576 k-points, 3,136-point k-mesh for the density of states): 31 to 32 s each on 4 vCPUs (AMD EPYC).", "Of these, the runs added for the analysis of the shells (methods run: r²SCAN) used 2.1 vCPU-minutes.", "Of these, the runs added for the analysis of the Fermi level (methods run: r²SCAN) used 2.1 vCPU-minutes.", "A calculation may also rest on runs that weren't added for it."]}}